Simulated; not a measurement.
{"series": "XPS shifts: oxygen vacancies in amorphous In–Ga–Zn oxides in which Zn is 5/6 of the cations", "what_changes": "how much of the rest is Ga, in place of In, and the rate of cooling where the members' names differ in it", "about": "These values are gathered from the members' own records, and the series may have further members that aren't given here. A pair of members is compared in the methods that have both. The methods disagree on it if two put it in opposite orders, each by more than any stated margin, and it's otherwise too close to tell if one is within that margin. Signs are counted likewise. A percentage is null where the mean size is within the margin. Agreement between methods doesn't show that they're right.", "quantities": [{"quantity": "the mean over a film of the O 1s shift of the most changed O within 4 Å at charge +2, with the hole, in eV", "methods_and_checks": ["Plane-wave PAW DFT in VASP 6.6.1, with the potentials In_d, Ga_d_GW, Zn, O and H, at 450 eV, in a periodic amorphous cell of about 72 metal atoms, made self-consistent at the one k-point (¼, ¼, ¼). Each run begins with a rough one in PBEsol, which in a charged cell gives a BRMIX warning, as it starts from neutral atoms. Every run is a single point at a structure that r²SCAN relaxed in our DFT code, in a cell that a learned potential had quenched. A defect's structure is a minimum from a search about one site. It needn't be the lowest there, nor its charge the stable one. The cell has one defect for about 100 O, and a uniform background cancels any charge. Its O are matched to the perfect film's by the least movement, which also names any vacant site, and a distance from the defect is from the nearest of that site and its H. r²SCAN and LAK are meta-GGAs, and HSE06 is a screened hybrid. A shift is a core electron's binding energy, as XPS sees it, less its element's mean in the perfect cell. An initial-state shift has no hole, and is that of the depth of r²SCAN's 1s level, for the metals too. A shift with the hole comes from the cost in total energy of taking an electron from one atom's O 1s, In 3d, Ga 2p or Zn 2p shell and out of the cell, while the valence electrons relax, without spin, and the atoms and the other core electrons are held. That cost less the 1s level's depth is set against its mean over eight O, or two atoms of that metal, drawn at random from the perfect cell, and the difference is added to the initial-state shift. A defect's cell is aligned with the perfect one on the levels of the half of the atoms that lie furthest from the defect. The atoms described are any hydroxyl's O, the nearest metal to any H on metal and, where electrons are trapped, the nearby metal or pair of metals whose spheres gain most s electrons in r²SCAN. Beside an H, those must also match the metals that hold the electrons in our DFT code. If that leaves no O or no metal, the most changed one is added, which is that within 4 Å whose 1s level the defect moves most, up or down. In, Ga and Zn count as bonded to O within 2.65, 2.35 and 2.5 Å, and to H within 2.45, 2.2 and 2.25, and H to O within 1.3. An initial-state shift can have the wrong sign beside a defect: in our first 450 or so defects, r²SCAN's hole added 0.4 to 1.0 eV at a hydroxyl, and took 0.3 to 1.0 eV from a metal with trapped electrons, 0.2 ± 0.1 from a hydride's metal and 0.1 ± 0.2 from an O beside a vacancy. Beside a charged defect that was alone, with no free carriers, the shifts would be roughly 0.2 eV higher for each positive charge and lower for each negative one, which can be 100% of them, and that isn't added. The few drawn atoms leave the zero of the shifts with a hole unsure by about 0.04 eV, or 8% of a shift of 0.5 eV. In five defects' cells, a cutoff of 600 eV or four k-points moved r²SCAN's shifts by at most 0.01 eV, or 2% of their mean size. Between gases, such shifts were within about 5% of those of PySCF with all electrons, though each metal had only two or three gases. No larger cell was tried, and no second code has repeated a film. Against hydroxyls' measured O 1s shifts in eight crystalline hydroxides and oxyhydroxides, r²SCAN's were 14% (0.16 eV) off on average, mostly too small, which passes our bar of 25%. LAK's and HSE06's were 12% off. In amorphous InGaZnO₄, ZnGa₂O₄ and ZnAl₂O₄, seven separations of O 1s from a metal's line, less the same in that metal's own oxide, were 92% (0.23 eV) off in r²SCAN, which misses that bar, though the sources themselves scatter by 0.1 to 0.3 eV. The shifts of metal–metal bonds in GaSe and InSe had the right sign and were 33% too small, but are too few for a test. No shift at a vacancy or a hydride was checked. Sites with no such form, which can be most of them, give no value. Two sites that lead to one form count once, and a quantity is over those that have it in all its methods. The methods share their atoms, so they can agree on a difference that is only the sample's scatter."], "members": [{"member": "In:Ga:Zn = 1:0:5, cooled at 30 K/ps", "note": "Over 25 values, with a standard error of about 0.08. In 9, the form leaves a lasting rearrangement of the film. In 2, the form lies over another that a wider search found at its site. In 1, the form relaxes to another structure in HSE06.", "r²SCAN": 0.33, "LAK": 0.35, "HSE06": 0.36}, {"member": "In:Ga:Zn = 0:1:5, cooled at 30 K/ps", "note": "Over 29 values, with a standard error of about 0.09. In 12, the form leaves a lasting rearrangement of the film. In 4, the form lies over another that a wider search found at its site.", "r²SCAN": 0.4, "LAK": 0.41, "HSE06": 0.43}], "agreement": {"margin": 0.12, "all methods": {"on_each_member's_sign": {"agree": 2, "disagree": 0}, "on_each_pair's_order": {"agree": 0, "disagree": 0, "too_close_to_tell": 1}}, "LAK against r²SCAN": {"on_each_member's_sign": {"agree": 2, "disagree": 0}, "on_each_pair's_order": {"agree": 0, "disagree": 0, "too_close_to_tell": 1}, "mean_difference": 0.015, "mean_absolute_difference_as_percent_of_the_mean_size": 4.1, "mean_absolute_difference_in_changes_between_members_as_percent_of_their_mean_size": null}, "HSE06 against r²SCAN": {"on_each_member's_sign": {"agree": 2, "disagree": 0}, "on_each_pair's_order": {"agree": 0, "disagree": 0, "too_close_to_tell": 1}, "mean_difference": 0.03, "mean_absolute_difference_as_percent_of_the_mean_size": 8.2, "mean_absolute_difference_in_changes_between_members_as_percent_of_their_mean_size": null}}}, {"quantity": "the mean over a film of the O 1s shift of the most changed O within 4 Å at charge 0, with the hole, in eV", "methods_and_checks": ["Plane-wave PAW DFT in VASP 6.6.1, with the potentials In_d, Ga_d_GW, Zn, O and H, at 450 eV, in a periodic amorphous cell of about 72 metal atoms, made self-consistent at the one k-point (¼, ¼, ¼). Each run begins with a rough one in PBEsol, which in a charged cell gives a BRMIX warning, as it starts from neutral atoms. Every run is a single point at a structure that r²SCAN relaxed in our DFT code, in a cell that a learned potential had quenched. A defect's structure is a minimum from a search about one site. It needn't be the lowest there, nor its charge the stable one. The cell has one defect for about 100 O, and a uniform background cancels any charge. Its O are matched to the perfect film's by the least movement, which also names any vacant site, and a distance from the defect is from the nearest of that site and its H. r²SCAN and LAK are meta-GGAs, and HSE06 is a screened hybrid. A shift is a core electron's binding energy, as XPS sees it, less its element's mean in the perfect cell. An initial-state shift has no hole, and is that of the depth of r²SCAN's 1s level, for the metals too. A shift with the hole comes from the cost in total energy of taking an electron from one atom's O 1s, In 3d, Ga 2p or Zn 2p shell and out of the cell, while the valence electrons relax, without spin, and the atoms and the other core electrons are held. That cost less the 1s level's depth is set against its mean over eight O, or two atoms of that metal, drawn at random from the perfect cell, and the difference is added to the initial-state shift. A defect's cell is aligned with the perfect one on the levels of the half of the atoms that lie furthest from the defect. The atoms described are any hydroxyl's O, the nearest metal to any H on metal and, where electrons are trapped, the nearby metal or pair of metals whose spheres gain most s electrons in r²SCAN. Beside an H, those must also match the metals that hold the electrons in our DFT code. If that leaves no O or no metal, the most changed one is added, which is that within 4 Å whose 1s level the defect moves most, up or down. In, Ga and Zn count as bonded to O within 2.65, 2.35 and 2.5 Å, and to H within 2.45, 2.2 and 2.25, and H to O within 1.3. An initial-state shift can have the wrong sign beside a defect: in our first 450 or so defects, r²SCAN's hole added 0.4 to 1.0 eV at a hydroxyl, and took 0.3 to 1.0 eV from a metal with trapped electrons, 0.2 ± 0.1 from a hydride's metal and 0.1 ± 0.2 from an O beside a vacancy. Beside a charged defect that was alone, with no free carriers, the shifts would be roughly 0.2 eV higher for each positive charge and lower for each negative one, which can be 100% of them, and that isn't added. The few drawn atoms leave the zero of the shifts with a hole unsure by about 0.04 eV, or 8% of a shift of 0.5 eV. In five defects' cells, a cutoff of 600 eV or four k-points moved r²SCAN's shifts by at most 0.01 eV, or 2% of their mean size. Between gases, such shifts were within about 5% of those of PySCF with all electrons, though each metal had only two or three gases. No larger cell was tried, and no second code has repeated a film. Against hydroxyls' measured O 1s shifts in eight crystalline hydroxides and oxyhydroxides, r²SCAN's were 14% (0.16 eV) off on average, mostly too small, which passes our bar of 25%. LAK's and HSE06's were 12% off. In amorphous InGaZnO₄, ZnGa₂O₄ and ZnAl₂O₄, seven separations of O 1s from a metal's line, less the same in that metal's own oxide, were 92% (0.23 eV) off in r²SCAN, which misses that bar, though the sources themselves scatter by 0.1 to 0.3 eV. The shifts of metal–metal bonds in GaSe and InSe had the right sign and were 33% too small, but are too few for a test. No shift at a vacancy or a hydride was checked. Sites with no such form, which can be most of them, give no value. Two sites that lead to one form count once, and a quantity is over those that have it in all its methods. The methods share their atoms, so they can agree on a difference that is only the sample's scatter."], "members": [{"member": "In:Ga:Zn = 1:0:5, cooled at 30 K/ps", "note": "Over 24 values, with a standard error of about 0.07. In 10, the form is shallow in r²SCAN, and may ionise in a larger cell. In 3, the form leaves a lasting rearrangement of the film.", "r²SCAN": -0.02, "LAK": -0.04, "HSE06": -0.04}, {"member": "In:Ga:Zn = 0:1:5, cooled at 30 K/ps", "note": "Over 28 values, with a standard error of about 0.07. In 2, the form leaves a lasting rearrangement of the film.", "r²SCAN": -0.16, "LAK": -0.17, "HSE06": -0.19}], "agreement": {"margin": 0.1, "all methods": {"on_each_member's_sign": {"agree": 1, "disagree": 0, "too_close_to_tell": 1}, "on_each_pair's_order": {"agree": 1, "disagree": 0}}, "LAK against r²SCAN": {"on_each_member's_sign": {"agree": 1, "disagree": 0, "too_close_to_tell": 1}, "on_each_pair's_order": {"agree": 1, "disagree": 0}, "mean_difference": -0.015, "mean_absolute_difference_as_percent_of_the_mean_size": null, "mean_absolute_difference_in_changes_between_members_as_percent_of_their_mean_size": 7.1}, "HSE06 against r²SCAN": {"on_each_member's_sign": {"agree": 1, "disagree": 0, "too_close_to_tell": 1}, "on_each_pair's_order": {"agree": 1, "disagree": 0}, "mean_difference": -0.025, "mean_absolute_difference_as_percent_of_the_mean_size": null, "mean_absolute_difference_in_changes_between_members_as_percent_of_their_mean_size": 7.1}}}, {"quantity": "the mean over a film of the Zn 2p shift of a metal with a share of the trapped electrons at charge 0, with the hole, in eV", "methods_and_checks": ["Plane-wave PAW DFT in VASP 6.6.1, with the potentials In_d, Ga_d_GW, Zn, O and H, at 450 eV, in a periodic amorphous cell of about 72 metal atoms, made self-consistent at the one k-point (¼, ¼, ¼). Each run begins with a rough one in PBEsol, which in a charged cell gives a BRMIX warning, as it starts from neutral atoms. Every run is a single point at a structure that r²SCAN relaxed in our DFT code, in a cell that a learned potential had quenched. A defect's structure is a minimum from a search about one site. It needn't be the lowest there, nor its charge the stable one. The cell has one defect for about 100 O, and a uniform background cancels any charge. Its O are matched to the perfect film's by the least movement, which also names any vacant site, and a distance from the defect is from the nearest of that site and its H. r²SCAN and LAK are meta-GGAs, and HSE06 is a screened hybrid. A shift is a core electron's binding energy, as XPS sees it, less its element's mean in the perfect cell. An initial-state shift has no hole, and is that of the depth of r²SCAN's 1s level, for the metals too. A shift with the hole comes from the cost in total energy of taking an electron from one atom's O 1s, In 3d, Ga 2p or Zn 2p shell and out of the cell, while the valence electrons relax, without spin, and the atoms and the other core electrons are held. That cost less the 1s level's depth is set against its mean over eight O, or two atoms of that metal, drawn at random from the perfect cell, and the difference is added to the initial-state shift. A defect's cell is aligned with the perfect one on the levels of the half of the atoms that lie furthest from the defect. The atoms described are any hydroxyl's O, the nearest metal to any H on metal and, where electrons are trapped, the nearby metal or pair of metals whose spheres gain most s electrons in r²SCAN. Beside an H, those must also match the metals that hold the electrons in our DFT code. If that leaves no O or no metal, the most changed one is added, which is that within 4 Å whose 1s level the defect moves most, up or down. In, Ga and Zn count as bonded to O within 2.65, 2.35 and 2.5 Å, and to H within 2.45, 2.2 and 2.25, and H to O within 1.3. An initial-state shift can have the wrong sign beside a defect: in our first 450 or so defects, r²SCAN's hole added 0.4 to 1.0 eV at a hydroxyl, and took 0.3 to 1.0 eV from a metal with trapped electrons, 0.2 ± 0.1 from a hydride's metal and 0.1 ± 0.2 from an O beside a vacancy. Beside a charged defect that was alone, with no free carriers, the shifts would be roughly 0.2 eV higher for each positive charge and lower for each negative one, which can be 100% of them, and that isn't added. The few drawn atoms leave the zero of the shifts with a hole unsure by about 0.04 eV, or 8% of a shift of 0.5 eV. In five defects' cells, a cutoff of 600 eV or four k-points moved r²SCAN's shifts by at most 0.01 eV, or 2% of their mean size. Between gases, such shifts were within about 5% of those of PySCF with all electrons, though each metal had only two or three gases. No larger cell was tried, and no second code has repeated a film. Against hydroxyls' measured O 1s shifts in eight crystalline hydroxides and oxyhydroxides, r²SCAN's were 14% (0.16 eV) off on average, mostly too small, which passes our bar of 25%. LAK's and HSE06's were 12% off. In amorphous InGaZnO₄, ZnGa₂O₄ and ZnAl₂O₄, seven separations of O 1s from a metal's line, less the same in that metal's own oxide, were 92% (0.23 eV) off in r²SCAN, which misses that bar, though the sources themselves scatter by 0.1 to 0.3 eV. The shifts of metal–metal bonds in GaSe and InSe had the right sign and were 33% too small, but are too few for a test. No shift at a vacancy or a hydride was checked. Sites with no such form, which can be most of them, give no value. Two sites that lead to one form count once, and a quantity is over those that have it in all its methods. The methods share their atoms, so they can agree on a difference that is only the sample's scatter."], "members": [{"member": "In:Ga:Zn = 1:0:5, cooled at 30 K/ps", "note": "Over 28 values, with a standard error of about 0.06. In 11, the form is shallow in r²SCAN, and may ionise in a larger cell. In 2, the form leaves a lasting rearrangement of the film.", "r²SCAN": 0.06, "LAK": 0.01, "HSE06": 0.0}, {"member": "In:Ga:Zn = 0:1:5, cooled at 30 K/ps", "note": "Over 33 values, with a standard error of about 0.07. In 4, the form leaves a lasting rearrangement of the film.", "r²SCAN": 0.09, "LAK": 0.06, "HSE06": 0.02}], "agreement": {"margin": 0.1, "all methods": {"on_each_member's_sign": {"agree": 0, "disagree": 0, "too_close_to_tell": 2}, "on_each_pair's_order": {"agree": 0, "disagree": 0, "too_close_to_tell": 1}}, "LAK against r²SCAN": {"on_each_member's_sign": {"agree": 0, "disagree": 0, "too_close_to_tell": 2}, "on_each_pair's_order": {"agree": 0, "disagree": 0, "too_close_to_tell": 1}, "mean_difference": -0.04, "mean_absolute_difference_as_percent_of_the_mean_size": null, "mean_absolute_difference_in_changes_between_members_as_percent_of_their_mean_size": null}, "HSE06 against r²SCAN": {"on_each_member's_sign": {"agree": 0, "disagree": 0, "too_close_to_tell": 2}, "on_each_pair's_order": {"agree": 0, "disagree": 0, "too_close_to_tell": 1}, "mean_difference": -0.065, "mean_absolute_difference_as_percent_of_the_mean_size": null, "mean_absolute_difference_in_changes_between_members_as_percent_of_their_mean_size": null}}}, {"quantity": "the mean over a film of the Zn 2p shift of the most changed metal within 4 Å at charge +2, with the hole, in eV", "methods_and_checks": ["Plane-wave PAW DFT in VASP 6.6.1, with the potentials In_d, Ga_d_GW, Zn, O and H, at 450 eV, in a periodic amorphous cell of about 72 metal atoms, made self-consistent at the one k-point (¼, ¼, ¼). Each run begins with a rough one in PBEsol, which in a charged cell gives a BRMIX warning, as it starts from neutral atoms. Every run is a single point at a structure that r²SCAN relaxed in our DFT code, in a cell that a learned potential had quenched. A defect's structure is a minimum from a search about one site. It needn't be the lowest there, nor its charge the stable one. The cell has one defect for about 100 O, and a uniform background cancels any charge. Its O are matched to the perfect film's by the least movement, which also names any vacant site, and a distance from the defect is from the nearest of that site and its H. r²SCAN and LAK are meta-GGAs, and HSE06 is a screened hybrid. A shift is a core electron's binding energy, as XPS sees it, less its element's mean in the perfect cell. An initial-state shift has no hole, and is that of the depth of r²SCAN's 1s level, for the metals too. A shift with the hole comes from the cost in total energy of taking an electron from one atom's O 1s, In 3d, Ga 2p or Zn 2p shell and out of the cell, while the valence electrons relax, without spin, and the atoms and the other core electrons are held. That cost less the 1s level's depth is set against its mean over eight O, or two atoms of that metal, drawn at random from the perfect cell, and the difference is added to the initial-state shift. A defect's cell is aligned with the perfect one on the levels of the half of the atoms that lie furthest from the defect. The atoms described are any hydroxyl's O, the nearest metal to any H on metal and, where electrons are trapped, the nearby metal or pair of metals whose spheres gain most s electrons in r²SCAN. Beside an H, those must also match the metals that hold the electrons in our DFT code. If that leaves no O or no metal, the most changed one is added, which is that within 4 Å whose 1s level the defect moves most, up or down. In, Ga and Zn count as bonded to O within 2.65, 2.35 and 2.5 Å, and to H within 2.45, 2.2 and 2.25, and H to O within 1.3. An initial-state shift can have the wrong sign beside a defect: in our first 450 or so defects, r²SCAN's hole added 0.4 to 1.0 eV at a hydroxyl, and took 0.3 to 1.0 eV from a metal with trapped electrons, 0.2 ± 0.1 from a hydride's metal and 0.1 ± 0.2 from an O beside a vacancy. Beside a charged defect that was alone, with no free carriers, the shifts would be roughly 0.2 eV higher for each positive charge and lower for each negative one, which can be 100% of them, and that isn't added. The few drawn atoms leave the zero of the shifts with a hole unsure by about 0.04 eV, or 8% of a shift of 0.5 eV. In five defects' cells, a cutoff of 600 eV or four k-points moved r²SCAN's shifts by at most 0.01 eV, or 2% of their mean size. Between gases, such shifts were within about 5% of those of PySCF with all electrons, though each metal had only two or three gases. No larger cell was tried, and no second code has repeated a film. Against hydroxyls' measured O 1s shifts in eight crystalline hydroxides and oxyhydroxides, r²SCAN's were 14% (0.16 eV) off on average, mostly too small, which passes our bar of 25%. LAK's and HSE06's were 12% off. In amorphous InGaZnO₄, ZnGa₂O₄ and ZnAl₂O₄, seven separations of O 1s from a metal's line, less the same in that metal's own oxide, were 92% (0.23 eV) off in r²SCAN, which misses that bar, though the sources themselves scatter by 0.1 to 0.3 eV. The shifts of metal–metal bonds in GaSe and InSe had the right sign and were 33% too small, but are too few for a test. No shift at a vacancy or a hydride was checked. Sites with no such form, which can be most of them, give no value. Two sites that lead to one form count once, and a quantity is over those that have it in all its methods. The methods share their atoms, so they can agree on a difference that is only the sample's scatter."], "members": [{"member": "In:Ga:Zn = 1:0:5, cooled at 30 K/ps", "note": "Over 24 values, with a standard error of about 0.07. In 8, the form leaves a lasting rearrangement of the film. In 2, the form lies over another that a wider search found at its site. In 1, the form relaxes to another structure in HSE06.", "r²SCAN": 0.62, "LAK": 0.63, "HSE06": 0.68}, {"member": "In:Ga:Zn = 0:1:5, cooled at 30 K/ps", "note": "Over 25 values, with a standard error of about 0.08. In 11, the form leaves a lasting rearrangement of the film. In 4, the form lies over another that a wider search found at its site.", "r²SCAN": 0.9, "LAK": 0.91, "HSE06": 0.96}], "agreement": {"margin": 0.12, "all methods": {"on_each_member's_sign": {"agree": 2, "disagree": 0}, "on_each_pair's_order": {"agree": 1, "disagree": 0}}, "LAK against r²SCAN": {"on_each_member's_sign": {"agree": 2, "disagree": 0}, "on_each_pair's_order": {"agree": 1, "disagree": 0}, "mean_difference": 0.01, "mean_absolute_difference_as_percent_of_the_mean_size": 1.3, "mean_absolute_difference_in_changes_between_members_as_percent_of_their_mean_size": 0.0}, "HSE06 against r²SCAN": {"on_each_member's_sign": {"agree": 2, "disagree": 0}, "on_each_pair's_order": {"agree": 1, "disagree": 0}, "mean_difference": 0.06, "mean_absolute_difference_as_percent_of_the_mean_size": 7.9, "mean_absolute_difference_in_changes_between_members_as_percent_of_their_mean_size": 0.0}}}, {"quantity": "the mean over a film of the change from the perfect film in the mean initial-state shift of the O within 4 Å of the defect at charge +2, in eV", "methods_and_checks": ["Plane-wave PAW DFT in VASP 6.6.1, with the potentials In_d, Ga_d_GW, Zn, O and H, at 450 eV, in a periodic amorphous cell of about 72 metal atoms, made self-consistent at the one k-point (¼, ¼, ¼). Each run begins with a rough one in PBEsol, which in a charged cell gives a BRMIX warning, as it starts from neutral atoms. Every run is a single point at a structure that r²SCAN relaxed in our DFT code, in a cell that a learned potential had quenched. A defect's structure is a minimum from a search about one site. It needn't be the lowest there, nor its charge the stable one. The cell has one defect for about 100 O, and a uniform background cancels any charge. Its O are matched to the perfect film's by the least movement, which also names any vacant site, and a distance from the defect is from the nearest of that site and its H. r²SCAN and LAK are meta-GGAs, and HSE06 is a screened hybrid. A shift is a core electron's binding energy, as XPS sees it, less its element's mean in the perfect cell. An initial-state shift has no hole, and is that of the depth of r²SCAN's 1s level, for the metals too. A shift with the hole comes from the cost in total energy of taking an electron from one atom's O 1s, In 3d, Ga 2p or Zn 2p shell and out of the cell, while the valence electrons relax, without spin, and the atoms and the other core electrons are held. That cost less the 1s level's depth is set against its mean over eight O, or two atoms of that metal, drawn at random from the perfect cell, and the difference is added to the initial-state shift. A defect's cell is aligned with the perfect one on the levels of the half of the atoms that lie furthest from the defect. The atoms described are any hydroxyl's O, the nearest metal to any H on metal and, where electrons are trapped, the nearby metal or pair of metals whose spheres gain most s electrons in r²SCAN. Beside an H, those must also match the metals that hold the electrons in our DFT code. If that leaves no O or no metal, the most changed one is added, which is that within 4 Å whose 1s level the defect moves most, up or down. In, Ga and Zn count as bonded to O within 2.65, 2.35 and 2.5 Å, and to H within 2.45, 2.2 and 2.25, and H to O within 1.3. An initial-state shift can have the wrong sign beside a defect: in our first 450 or so defects, r²SCAN's hole added 0.4 to 1.0 eV at a hydroxyl, and took 0.3 to 1.0 eV from a metal with trapped electrons, 0.2 ± 0.1 from a hydride's metal and 0.1 ± 0.2 from an O beside a vacancy. Beside a charged defect that was alone, with no free carriers, the shifts would be roughly 0.2 eV higher for each positive charge and lower for each negative one, which can be 100% of them, and that isn't added. The few drawn atoms leave the zero of the shifts with a hole unsure by about 0.04 eV, or 8% of a shift of 0.5 eV. In five defects' cells, a cutoff of 600 eV or four k-points moved r²SCAN's shifts by at most 0.01 eV, or 2% of their mean size. Between gases, such shifts were within about 5% of those of PySCF with all electrons, though each metal had only two or three gases. No larger cell was tried, and no second code has repeated a film. Against hydroxyls' measured O 1s shifts in eight crystalline hydroxides and oxyhydroxides, r²SCAN's were 14% (0.16 eV) off on average, mostly too small, which passes our bar of 25%. LAK's and HSE06's were 12% off. In amorphous InGaZnO₄, ZnGa₂O₄ and ZnAl₂O₄, seven separations of O 1s from a metal's line, less the same in that metal's own oxide, were 92% (0.23 eV) off in r²SCAN, which misses that bar, though the sources themselves scatter by 0.1 to 0.3 eV. The shifts of metal–metal bonds in GaSe and InSe had the right sign and were 33% too small, but are too few for a test. No shift at a vacancy or a hydride was checked. Sites with no such form, which can be most of them, give no value. Two sites that lead to one form count once, and a quantity is over those that have it in all its methods. The methods share their atoms, so they can agree on a difference that is only the sample's scatter."], "members": [{"member": "In:Ga:Zn = 1:0:5, cooled at 30 K/ps", "note": "Over 25 values, with a standard error of about 0.03. In 9, the form leaves a lasting rearrangement of the film. In 2, the form lies over another that a wider search found at its site. In 1, the form relaxes to another structure in HSE06.", "r²SCAN": 0.18}, {"member": "In:Ga:Zn = 0:1:5, cooled at 30 K/ps", "note": "Over 29 values, with a standard error of about 0.02. In 12, the form leaves a lasting rearrangement of the film. In 4, the form lies over another that a wider search found at its site.", "r²SCAN": 0.21}]}, {"quantity": "the mean over a film of the change from the perfect film in the mean initial-state shift of the O within 4 Å of the defect at charge 0, in eV", "methods_and_checks": ["Plane-wave PAW DFT in VASP 6.6.1, with the potentials In_d, Ga_d_GW, Zn, O and H, at 450 eV, in a periodic amorphous cell of about 72 metal atoms, made self-consistent at the one k-point (¼, ¼, ¼). Each run begins with a rough one in PBEsol, which in a charged cell gives a BRMIX warning, as it starts from neutral atoms. Every run is a single point at a structure that r²SCAN relaxed in our DFT code, in a cell that a learned potential had quenched. A defect's structure is a minimum from a search about one site. It needn't be the lowest there, nor its charge the stable one. The cell has one defect for about 100 O, and a uniform background cancels any charge. Its O are matched to the perfect film's by the least movement, which also names any vacant site, and a distance from the defect is from the nearest of that site and its H. r²SCAN and LAK are meta-GGAs, and HSE06 is a screened hybrid. A shift is a core electron's binding energy, as XPS sees it, less its element's mean in the perfect cell. An initial-state shift has no hole, and is that of the depth of r²SCAN's 1s level, for the metals too. A shift with the hole comes from the cost in total energy of taking an electron from one atom's O 1s, In 3d, Ga 2p or Zn 2p shell and out of the cell, while the valence electrons relax, without spin, and the atoms and the other core electrons are held. That cost less the 1s level's depth is set against its mean over eight O, or two atoms of that metal, drawn at random from the perfect cell, and the difference is added to the initial-state shift. A defect's cell is aligned with the perfect one on the levels of the half of the atoms that lie furthest from the defect. The atoms described are any hydroxyl's O, the nearest metal to any H on metal and, where electrons are trapped, the nearby metal or pair of metals whose spheres gain most s electrons in r²SCAN. Beside an H, those must also match the metals that hold the electrons in our DFT code. If that leaves no O or no metal, the most changed one is added, which is that within 4 Å whose 1s level the defect moves most, up or down. In, Ga and Zn count as bonded to O within 2.65, 2.35 and 2.5 Å, and to H within 2.45, 2.2 and 2.25, and H to O within 1.3. An initial-state shift can have the wrong sign beside a defect: in our first 450 or so defects, r²SCAN's hole added 0.4 to 1.0 eV at a hydroxyl, and took 0.3 to 1.0 eV from a metal with trapped electrons, 0.2 ± 0.1 from a hydride's metal and 0.1 ± 0.2 from an O beside a vacancy. Beside a charged defect that was alone, with no free carriers, the shifts would be roughly 0.2 eV higher for each positive charge and lower for each negative one, which can be 100% of them, and that isn't added. The few drawn atoms leave the zero of the shifts with a hole unsure by about 0.04 eV, or 8% of a shift of 0.5 eV. In five defects' cells, a cutoff of 600 eV or four k-points moved r²SCAN's shifts by at most 0.01 eV, or 2% of their mean size. Between gases, such shifts were within about 5% of those of PySCF with all electrons, though each metal had only two or three gases. No larger cell was tried, and no second code has repeated a film. Against hydroxyls' measured O 1s shifts in eight crystalline hydroxides and oxyhydroxides, r²SCAN's were 14% (0.16 eV) off on average, mostly too small, which passes our bar of 25%. LAK's and HSE06's were 12% off. In amorphous InGaZnO₄, ZnGa₂O₄ and ZnAl₂O₄, seven separations of O 1s from a metal's line, less the same in that metal's own oxide, were 92% (0.23 eV) off in r²SCAN, which misses that bar, though the sources themselves scatter by 0.1 to 0.3 eV. The shifts of metal–metal bonds in GaSe and InSe had the right sign and were 33% too small, but are too few for a test. No shift at a vacancy or a hydride was checked. Sites with no such form, which can be most of them, give no value. Two sites that lead to one form count once, and a quantity is over those that have it in all its methods. The methods share their atoms, so they can agree on a difference that is only the sample's scatter."], "members": [{"member": "In:Ga:Zn = 1:0:5, cooled at 30 K/ps", "note": "Over 24 values, with a standard error of about 0.01. In 10, the form is shallow in r²SCAN, and may ionise in a larger cell. In 3, the form leaves a lasting rearrangement of the film.", "r²SCAN": 0.07}, {"member": "In:Ga:Zn = 0:1:5, cooled at 30 K/ps", "note": "Over 28 values, with a standard error of about 0.02. In 2, the form leaves a lasting rearrangement of the film.", "r²SCAN": -0.01}]}, {"quantity": "the mean over a film of the change from the perfect film in the number of the cell's O with an initial-state shift of over +0.8 eV at charge +2", "methods_and_checks": ["Plane-wave PAW DFT in VASP 6.6.1, with the potentials In_d, Ga_d_GW, Zn, O and H, at 450 eV, in a periodic amorphous cell of about 72 metal atoms, made self-consistent at the one k-point (¼, ¼, ¼). Each run begins with a rough one in PBEsol, which in a charged cell gives a BRMIX warning, as it starts from neutral atoms. Every run is a single point at a structure that r²SCAN relaxed in our DFT code, in a cell that a learned potential had quenched. A defect's structure is a minimum from a search about one site. It needn't be the lowest there, nor its charge the stable one. The cell has one defect for about 100 O, and a uniform background cancels any charge. Its O are matched to the perfect film's by the least movement, which also names any vacant site, and a distance from the defect is from the nearest of that site and its H. r²SCAN and LAK are meta-GGAs, and HSE06 is a screened hybrid. A shift is a core electron's binding energy, as XPS sees it, less its element's mean in the perfect cell. An initial-state shift has no hole, and is that of the depth of r²SCAN's 1s level, for the metals too. A shift with the hole comes from the cost in total energy of taking an electron from one atom's O 1s, In 3d, Ga 2p or Zn 2p shell and out of the cell, while the valence electrons relax, without spin, and the atoms and the other core electrons are held. That cost less the 1s level's depth is set against its mean over eight O, or two atoms of that metal, drawn at random from the perfect cell, and the difference is added to the initial-state shift. A defect's cell is aligned with the perfect one on the levels of the half of the atoms that lie furthest from the defect. The atoms described are any hydroxyl's O, the nearest metal to any H on metal and, where electrons are trapped, the nearby metal or pair of metals whose spheres gain most s electrons in r²SCAN. Beside an H, those must also match the metals that hold the electrons in our DFT code. If that leaves no O or no metal, the most changed one is added, which is that within 4 Å whose 1s level the defect moves most, up or down. In, Ga and Zn count as bonded to O within 2.65, 2.35 and 2.5 Å, and to H within 2.45, 2.2 and 2.25, and H to O within 1.3. An initial-state shift can have the wrong sign beside a defect: in our first 450 or so defects, r²SCAN's hole added 0.4 to 1.0 eV at a hydroxyl, and took 0.3 to 1.0 eV from a metal with trapped electrons, 0.2 ± 0.1 from a hydride's metal and 0.1 ± 0.2 from an O beside a vacancy. Beside a charged defect that was alone, with no free carriers, the shifts would be roughly 0.2 eV higher for each positive charge and lower for each negative one, which can be 100% of them, and that isn't added. The few drawn atoms leave the zero of the shifts with a hole unsure by about 0.04 eV, or 8% of a shift of 0.5 eV. In five defects' cells, a cutoff of 600 eV or four k-points moved r²SCAN's shifts by at most 0.01 eV, or 2% of their mean size. Between gases, such shifts were within about 5% of those of PySCF with all electrons, though each metal had only two or three gases. No larger cell was tried, and no second code has repeated a film. Against hydroxyls' measured O 1s shifts in eight crystalline hydroxides and oxyhydroxides, r²SCAN's were 14% (0.16 eV) off on average, mostly too small, which passes our bar of 25%. LAK's and HSE06's were 12% off. In amorphous InGaZnO₄, ZnGa₂O₄ and ZnAl₂O₄, seven separations of O 1s from a metal's line, less the same in that metal's own oxide, were 92% (0.23 eV) off in r²SCAN, which misses that bar, though the sources themselves scatter by 0.1 to 0.3 eV. The shifts of metal–metal bonds in GaSe and InSe had the right sign and were 33% too small, but are too few for a test. No shift at a vacancy or a hydride was checked. Sites with no such form, which can be most of them, give no value. Two sites that lead to one form count once, and a quantity is over those that have it in all its methods. The methods share their atoms, so they can agree on a difference that is only the sample's scatter."], "members": [{"member": "In:Ga:Zn = 1:0:5, cooled at 30 K/ps", "note": "Over 25 values, with a standard error of about 0.18. In 9, the form leaves a lasting rearrangement of the film. In 2, the form lies over another that a wider search found at its site. In 1, the form relaxes to another structure in HSE06.", "r²SCAN": 0.48}, {"member": "In:Ga:Zn = 0:1:5, cooled at 30 K/ps", "note": "Over 29 values, with a standard error of about 0.20. In 12, the form leaves a lasting rearrangement of the film. In 4, the form lies over another that a wider search found at its site.", "r²SCAN": 1.07}]}, {"quantity": "the mean over a film of the change from the perfect film in the number of the cell's O with an initial-state shift of over +0.8 eV at charge 0", "methods_and_checks": ["Plane-wave PAW DFT in VASP 6.6.1, with the potentials In_d, Ga_d_GW, Zn, O and H, at 450 eV, in a periodic amorphous cell of about 72 metal atoms, made self-consistent at the one k-point (¼, ¼, ¼). Each run begins with a rough one in PBEsol, which in a charged cell gives a BRMIX warning, as it starts from neutral atoms. Every run is a single point at a structure that r²SCAN relaxed in our DFT code, in a cell that a learned potential had quenched. A defect's structure is a minimum from a search about one site. It needn't be the lowest there, nor its charge the stable one. The cell has one defect for about 100 O, and a uniform background cancels any charge. Its O are matched to the perfect film's by the least movement, which also names any vacant site, and a distance from the defect is from the nearest of that site and its H. r²SCAN and LAK are meta-GGAs, and HSE06 is a screened hybrid. A shift is a core electron's binding energy, as XPS sees it, less its element's mean in the perfect cell. An initial-state shift has no hole, and is that of the depth of r²SCAN's 1s level, for the metals too. A shift with the hole comes from the cost in total energy of taking an electron from one atom's O 1s, In 3d, Ga 2p or Zn 2p shell and out of the cell, while the valence electrons relax, without spin, and the atoms and the other core electrons are held. That cost less the 1s level's depth is set against its mean over eight O, or two atoms of that metal, drawn at random from the perfect cell, and the difference is added to the initial-state shift. A defect's cell is aligned with the perfect one on the levels of the half of the atoms that lie furthest from the defect. The atoms described are any hydroxyl's O, the nearest metal to any H on metal and, where electrons are trapped, the nearby metal or pair of metals whose spheres gain most s electrons in r²SCAN. Beside an H, those must also match the metals that hold the electrons in our DFT code. If that leaves no O or no metal, the most changed one is added, which is that within 4 Å whose 1s level the defect moves most, up or down. In, Ga and Zn count as bonded to O within 2.65, 2.35 and 2.5 Å, and to H within 2.45, 2.2 and 2.25, and H to O within 1.3. An initial-state shift can have the wrong sign beside a defect: in our first 450 or so defects, r²SCAN's hole added 0.4 to 1.0 eV at a hydroxyl, and took 0.3 to 1.0 eV from a metal with trapped electrons, 0.2 ± 0.1 from a hydride's metal and 0.1 ± 0.2 from an O beside a vacancy. Beside a charged defect that was alone, with no free carriers, the shifts would be roughly 0.2 eV higher for each positive charge and lower for each negative one, which can be 100% of them, and that isn't added. The few drawn atoms leave the zero of the shifts with a hole unsure by about 0.04 eV, or 8% of a shift of 0.5 eV. In five defects' cells, a cutoff of 600 eV or four k-points moved r²SCAN's shifts by at most 0.01 eV, or 2% of their mean size. Between gases, such shifts were within about 5% of those of PySCF with all electrons, though each metal had only two or three gases. No larger cell was tried, and no second code has repeated a film. Against hydroxyls' measured O 1s shifts in eight crystalline hydroxides and oxyhydroxides, r²SCAN's were 14% (0.16 eV) off on average, mostly too small, which passes our bar of 25%. LAK's and HSE06's were 12% off. In amorphous InGaZnO₄, ZnGa₂O₄ and ZnAl₂O₄, seven separations of O 1s from a metal's line, less the same in that metal's own oxide, were 92% (0.23 eV) off in r²SCAN, which misses that bar, though the sources themselves scatter by 0.1 to 0.3 eV. The shifts of metal–metal bonds in GaSe and InSe had the right sign and were 33% too small, but are too few for a test. No shift at a vacancy or a hydride was checked. Sites with no such form, which can be most of them, give no value. Two sites that lead to one form count once, and a quantity is over those that have it in all its methods. The methods share their atoms, so they can agree on a difference that is only the sample's scatter."], "members": [{"member": "In:Ga:Zn = 1:0:5, cooled at 30 K/ps", "note": "Over 24 values, with a standard error of about 0.08. In 10, the form is shallow in r²SCAN, and may ionise in a larger cell. In 3, the form leaves a lasting rearrangement of the film.", "r²SCAN": 0.17}, {"member": "In:Ga:Zn = 0:1:5, cooled at 30 K/ps", "note": "Over 28 values, with a standard error of about 0.16. In 2, the form leaves a lasting rearrangement of the film.", "r²SCAN": 0.43}]}]}